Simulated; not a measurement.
{"formula": "Ba3Sc2O5Se", "space_group": "P4/mmm", "property": "refractive index and optical absorption", "method": {"name": "r²SCAN by independent particles, moved to HSE06's gap, without excitons, local fields, phonons or spin–orbit coupling", "program": "dft", "known_error": "In our tests on 54 crystals with direct gaps over 1.2 eV, it missed the refractive index measured below the gap by 3% on average, while Abbe numbers were about a quarter too high, and absorption near the edge was often only half the measured."}, "notes": ["The onsets share the error of HSE06's gap. In our tests on 150 semiconductors to which it gave 1 to 4 eV, HSE06 missed the measured gap by 0.3 eV on average, and was up to about 1 eV too narrow in ionic ones.", "The remaining notes are on the crystal's structure and ground state.", "The gap in r²SCAN is typically 20 to 30% too narrow, by our tests."], "caution": "Some of these results are doubtful; see the notes after them.", "structure": {"cell": {"a": 4.169, "c": 11.54}, "sites": [["Ba", "1a", 0, 0, 0], ["Ba", "2g", 0, 0, 0.3431], ["Sc", "2h", 0.5, 0.5, 0.1713], ["O", "1c", 0.5, 0.5, 0], ["O", "4i", 0, 0.5, 0.195], ["Se", "1d", 0.5, 0.5, 0.5]], "relaxed_in": "r²SCAN", "starting_structure": "a calculated one, made by putting other elements into a structure from the Materials Project or the Crystallography Open Database and relaxing it with the learned potential PET-OMat"}, "values": {"refractive_index_at_long_wavelengths": 2.12, "electronic_permittivity": 4.47, "refractive_index_at_589_nm": 2.18, "refractive_index_at_589_nm_by_polarisation": {"across c": 2.17, "along c": 2.21}, "birefringence_at_long_wavelengths": 0.037, "birefringence_at_589_nm": 0.047, "abbe_number": 23, "onset_of_direct_absorption_at_1_per_μm_eV": 4.07, "onset_above_band_gap_eV": 0.64, "onset_of_direct_absorption_at_10_per_μm_eV": 4.78, "direct_absorption_at_589_nm_per_μm": 0, "efficiency_of_an_ideal_solar_cell_0.5_μm_thick_by_direct_absorption_percent": 0.1}, "ground_state": {"method": "r²SCAN", "program": "dft", "energy_above_hull_meV_per_atom": 0, "magnetic_order": "none"}, "notes_on_the_results": {"notes": ["Every transition is moved up by 0.56 eV, which makes the least direct gap 3.58 eV, as in HSE06. The band gap in HSE06 is 3.44 eV, and without phonons nothing is absorbed between the two.", "The transition across r²SCAN's least direct gap, at Γ, is weak: its Kane energy 2|p|²/m is 0.04 eV, as a mean over polarisations (0.06 across c and 0.00 along c). That is summed over the 2 transitions within about 0.03 eV of the lowest. The first transition at that point whose mean Kane energy is 1 eV or more lies 0.46 eV higher.", "Direct absorption that is under 1 per μm, but can still matter in a thick piece, begins at the least direct gap of 3.58 eV.", "Some polarisation reaches 1 per μm at 4.04 eV, and at 4.44 eV all of them do, a spread of 0.40 eV. By axis, it is first reached at 4.04 eV across c and 4.44 eV along c.", "Up to 11 eV, the mean ε₂, smoothed, has peaks of 4.9 at 5.2 eV and 7.1 at 6.9 eV.", "Spin–orbit coupling, which is left out, narrows the least direct gap by 0.15 eV, and may move the onsets by as much."]}, "run_times": {"this_property": ["HSE06 single point with band energies (11 atoms, 50 k-points, bands at 4 k-points): 11 s on 16 vCPUs (AMD EPYC).", "r²SCAN single point with independent-particle optics, 2 runs (11 atoms, 100 k-points): 11 s (1 k-point for the optics, 45 empty bands) and 2.6 min (66 empty bands) on 4 vCPUs (AMD EPYC).", "Together these used 14 vCPU-minutes."]}}